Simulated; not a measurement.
{"formula": "BaLa2O4", "space_group": "Pnma", "property": "barrier to an ion's migration", "of": {"ion": "Ba", "charge": 2, "mechanism": "vacancy", "path": "the easiest"}, "method": {"name": "HSE06 in a supercell, on paths from nudged elastic bands in the learned potential PET-MAD", "program": "The DFT code, with UPET 0.3.1 and ASE 3.30 for the paths", "known_error": "In our tests on 21 barriers of charged defects in insulators, nearly all of them vacancies, HSE06 missed the measured one by 0.16 eV on average and was too low in 17, where r²SCAN missed by 0.13 eV."}, "notes": ["The barrier is the least energy, above the lowest form of one isolated vacancy, at which the hops that were found join into an endless path. The energy to make the vacancy, its binding to other defects, and zero-point motion are left out.", "The supercell has 84 atoms and repeats every 10.7 Å, with the crystal's lattice held. The vacancy is made by removing Ba²⁺, against a uniform background charge, so no polaron goes with it. The lattice is r²SCAN's, and HSE06's own could give another barrier. The potential has no notion of charge, so its own energies may be those of another charge.", "The potential's own figures and the size corrections come from structures that the learned potential PET-MAD relaxed and DFT didn't. The potential was trained on r²SCAN, and has no notion of charge.", "Each energy has its own size correction, for the strain between the defect and its periodic copies, which the potential finds in a cell of 168 atoms. By a sum over point charges, the charge's interaction with its copies makes the barrier too high by about 0.8 eV divided by the static permittivity, which wasn't calculated.", "HSE06 samples the supercell's whole zone with one special k-point.", "Fixed settings of the search for hops, unless a run says otherwise: BFGS relaxes the defect's forms to 0.015 eV/Å or for 150 steps, whichever comes first. Each hop is first relaxed halfway along, in up to 5 of the roomiest ways past the atoms in between. Only hops that may bear on a barrier, and a few more, get a band, by one of those ways. Another way gets one only if its middle lies below that band's top, so a lower way can be missed. A band starts with 5 to 9 images between its ends, and has springs of 1 eV/Å² and the improved tangent. FIRE moves it to 0.3 eV/Å or for 25 steps, and then, with its top image climbing and looser limits for the others, to 0.04 eV/Å or for 80 steps. A band that passes a resting place is split there. A top image that hasn't settled is then moved on its own, by BFGS. A hop is given up if its ends relax to other places, if over 0.12 eV/Å is left on its top image, or if an atom jumps over 2.2 Å between images. In a larger cell BFGS relaxes each form and saddle to 0.01 eV/Å or for 110 steps, with a saddle kept from moving along its unstable mode, or along its band if none is found. It counts as lost there if its fastest atom's distance to one of its 4 nearest neighbours changes by over 0.3 Å. Any band still running 120 minutes into the search is stopped, and so is any relaxation at 180 minutes.", "Fixed settings of the denser bands in PET-MAD: up to 12 hops that still have no saddle, and may decide the easiest path or the barrier that was asked for, get such bands from two starts, and keep the lower. Those have 7 to 35 images between their ends, whatever number the run has set, and springs of 5 eV/Å². FIRE moves them whole for up to 250 steps, and only then do their top images climb, by BFGS. They are given up 220 minutes into the search, and in this potential the search's other two limits on time are 180 minutes longer than usual.", "Fixed settings of DFT's correction of a hop: it takes up to 10 quasi-Newton steps, which start from the potential's force constants and move no atom over 0.2 Å. They end once the next is predicted to change the energy by under 0.02 eV, or 0.06 after the last that is allowed, and that change is added. A saddle whose first forces reach 0.15 eV/Å (rms) is also tested by a step off it, if any step is left. HSE06 takes its own such steps after the semilocal functional's, from that one's geometry and force constants wherever it has settled the cell.", "The remaining notes are on the crystal's structure and ground state.", "The gap in r²SCAN is typically 20 to 30% too narrow, by our tests."], "caution": "Some of these results are doubtful; see the notes after them.", "structure": {"cell": {"a": 10.715, "b": 3.703, "c": 12.652}, "sites": [["Ba", "4c", 0.2508, 0.25, 0.1456], ["La", "4c", 0.0733, 0.25, 0.8851], ["La", "4c", 0.0844, 0.25, 0.3886], ["O", "4c", 0.0684, 0.25, 0.5778], ["O", "4c", 0.2852, 0.25, 0.8219], ["O", "4c", 0.3726, 0.25, 0.5164], ["O", "4c", 0.4915, 0.25, 0.2837]], "relaxed_in": "r²SCAN", "starting_structure": "a calculated one from the Materials Project"}, "values": {"barrier_eV": 0.6, "path_crosses_the_crystal": "along b", "hops_calculated_in_DFT": [{"between": "two Ba sites", "length_Å": 3.7, "direction": "along b", "saddle_above_the_lowest_form_eV": 0.6}], "neighbours_of_the_moving_ion": {"at_the_limiting_saddle": "3 O at 2.40 to 2.56 Å, 2 more O at 3.28 Å and 7 La at 3.56 to 4.09 Å", "nearest_other_atom_there": "O at 3.72 Å", "nearest_O_there_had_they_not_moved": "2.08 to 2.33 Å", "nearest_O_when_it_is_on_its_lattice_site": "8 at 2.80 to 3.12 Å"}, "size_correction_in_the_barrier_eV": -0.06, "by_the_learned_potential_alone": {"barrier_eV": 0.7, "energies_along_the_limiting_hop_without_size_correction_eV": [0.0, 0.13, 0.39, 0.66, 0.76, 0.65, 0.38, 0.13, 0.0], "limiting_hop_bows_by_Å": 0.2}}, "ground_state": {"method": "r²SCAN", "program": "dft", "energy_above_hull_meV_per_atom": 0, "magnetic_order": "none"}, "notes_on_the_results": {"notes": ["For comparison, r²SCAN by the DFT code puts the limiting saddle 0.72 eV above the same form of the vacancy, with the same correction for the cell's size, where HSE06 has 0.60.", "On the vacancy as r²SCAN had relaxed it, HSE06 found forces of 0.07 eV/Å (rms), and took 1 step, which moved atoms by up to 0.07 Å. On the saddle as r²SCAN had relaxed it, HSE06 found forces of 0.07 eV/Å (rms), and took 1 step, which moved atoms by up to 0.08 Å.", "In the supercell the potential has 0.76 eV for the saddle that limits its own easiest path, and on the same structures, with no atom moved, a second potential, PET-OMat, has 0.80 eV.", "The search follows a limited number of forms and hops, and can miss a lower path. Of 2 candidate hops, 1 was followed to a saddle."]}, "run_times": {"this_property": ["HSE06 single point, 5 runs: from 19 s (28 atoms, 6 k-points) to 92 s (83 atoms, 1 k-point, charged cell) on 16 vCPUs (AMD EPYC), summing to 6.2 min.", "r²SCAN single point, 5 runs: from 14 s (28 atoms, 6 k-points) to 46 s (83 atoms, 1 k-point, charged cell) on 4 vCPUs (AMD EPYC), summing to 3.0 min.", "The learned potential PET-MAD, relaxations and nudged elastic bands for a vacancy's hops, then single points of the smaller cell in PET-OMat (83 atoms, at least 1 path, minima and saddles relaxed again with 167 atoms): 1.7 min on 16 vCPUs (Intel Xeon).", "The learned potential PET-MAD, finite-difference Hessian to precondition DFT's steps, 2 runs (83 atoms): 71 s to 1.7 min each on 4 vCPUs (AMD EPYC).", "Together these used 2.5 vCPU-hours."]}}